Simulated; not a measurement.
{"formula": "RbMnF3", "space_group": "Pm-3m", "property": "altermagnetism and spin splitting", "method": {"name": "r²SCAN+U (U = 1.7 eV on Mn)", "program": "dft", "known_error": "Its classing of a given order agreed with a second analysis for all 137 antiferromagnets in our tests, so it is as sure as the calculated order and structure."}, "notes": ["In the calculated order, spins are opposed in all of the Mn–Mn pairs at 4.24 Å and in none at 6.00 Å. The real crystal's pattern can be another.", "The remaining notes are on the crystal's structure and ground state.", "In our tests on five chlorides and bromides, the gap in r²SCAN with a U was up to 1.5 eV too narrow. We have tested no fluoride, whose gap may be several eV too narrow.", "r²SCAN+U can choose the wrong magnetic order, or give one to a crystal that really has none."], "values": {"is_altermagnet": false, "largest_spin_moment_within_a_sphere_μB": 4.26}, "structure": {"cell": {"a": 4.244}, "sites": [["Rb", "1a", 0, 0, 0], ["Mn", "1b", 0.5, 0.5, 0.5], ["F", "3c", 0, 0.5, 0.5]], "relaxed_in": "r²SCAN+U (U = 1.7 eV on Mn)", "starting_structure": "a calculated one from the Materials Project"}, "ground_state": {"method": "r²SCAN+U", "program": "dft", "energy_above_hull_meV_per_atom": 0, "magnetic_order": "antiferromagnetic"}, "notes_on_the_results": {"notes": ["It isn't an altermagnet, since a translation takes one spin's atoms to the other's, which makes the two spins' bands the same at every k-point. None of the orders that were searched is one."]}}